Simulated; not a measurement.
{"formula": "Sb2Se3", "space_group": "P2_1/c", "property": "electronic permittivity and Born charges", "method": {"name": "HSE06 perturbation theory, with the ions held, on the structure from r²SCAN+rVV10", "program": "dft", "known_error": "In our tests of HSE06 on 19 crystals without moments, the electronic permittivity was typically 2% from the measured one, and at worst 35% too low."}, "notes": ["The indices and the reflectance, at normal incidence, hold well below the gap and above the vibrations, and the polarisability is by Clausius and Mossotti's relation. A single permittivity is a mean over directions, and the single index and the reflectance follow from the mean electronic permittivity. The principal indices are listed lowest first, and the birefringence is their spread.", "Tensors have x along a and y in the plane of a and b, and a Born tensor is that of the atom at its site's listed position, with a row for each direction of the field. An element's sites are numbered in the structure's order.", "The structure's stability wasn't tested in HSE06.", "The values leave out spin–orbit coupling.", "The remaining notes are on the crystal's structure and ground state.", "Without spin–orbit coupling, a narrow gap in r²SCAN+rVV10 of a compound of Sb, Te, Hg or Tl can be too wide as well as too narrow."], "caution": "Some of these results are doubtful; see the notes after them.", "structure": {"cell": {"a": 4.282, "b": 10.232, "c": 13.724, "beta": 107.64}, "sites": [["Sb", "4e", 0.0932, 0.1746, 0.4886], ["Sb", "4e", 0.3639, 0.1816, 0.76], ["Se", "4e", 0.0968, 0.606, 0.6015], ["Se", "4e", 0.3455, 0.0909, 0.345], ["Se", "4e", 0.4089, 0.7021, 0.3798]], "relaxed_in": "r²SCAN+rVV10", "starting_structure": "a calculated one from the Open Quantum Materials Database"}, "values": {"electronic_permittivity": 10.2, "refractive_index": 3.2, "principal_refractive_indices": [2.805, 3.26, 3.485], "birefringence": 0.68, "reflectance_below_the_gap": 0.274, "electronic_polarisability_Å3_per_formula_unit": 25.8, "electronic_permittivity_tensor": [[10.7, 0, -0.4], [0, 7.87, 0], [-0.4, 0, 12.0]], "born_charges_e": [{"site": "Sb1", "mean": 3.14, "tensor": [[3.67, -0.16, -0.19], [-0.05, 1.59, 0.2], [0.4, 0.64, 4.17]]}, {"site": "Sb2", "mean": 3.33, "tensor": [[3.91, -0.34, -0.2], [-0.25, 1.92, 0.7], [-0.77, -0.33, 4.17]]}, {"site": "Se1", "mean": -1.79, "tensor": [[-2.42, 0.12, -0.44], [0.01, -0.76, 0.41], [-0.13, 0.54, -2.19]]}, {"site": "Se2", "mean": -2.22, "tensor": [[-2.27, -0.14, 0.72], [0.21, -1.8, 0.04], [0.38, 0.31, -2.58]]}, {"site": "Se3", "mean": -2.47, "tensor": [[-2.89, -0.66, 0.12], [-0.17, -0.95, -0.24], [0.13, -0.11, -3.57]]}]}, "measured": ["Measured on Sb2Se3 (Sb2S3 type, Pnma): electronic permittivity 14.5 (single crystal, in the basal plane, 90 K, infrared reflectivity).", "Measured on Sb2Se3 (Sb2S3 type, Pnma): electronic permittivity 15.1 (single crystal, along c, 300 K, infrared reflectivity).", "Measured on Sb2Se3 (Sb2S3 type, Pnma): electronic permittivity 15.1 (single crystal, along c, 90 K, infrared reflectivity).", "Measured on Sb2Se3 (Pnma): refractive index 5.132 (at 633 nm, crystalline state, ellipsometry).", "Measured on Sb2Se3 (Pnma): refractive index 4.05 (at 1550 nm, crystalline state, ellipsometry).", "Measured on Sb2Se3 (amorphous): refractive index 3.285 (at 1550 nm, ellipsometry)."], "ground_state": {"method": "r²SCAN+rVV10", "program": "dft", "energy_above_hull_meV_per_atom": 25, "magnetic_order": "none"}, "notes_on_the_results": {"notes": ["Those differ slightly, which adds to the error of any difference between the runs, and can by itself fail a check.", "The field's first k-mesh was too coarse, so HSE06's response is from a finer one.", "Light that passes straight through the layers has indices of 3.260 and 3.485, which differ by 0.225.", "Where the gap without exact exchange is narrow or closed, as it is here, HSE06's electronic permittivity can be far off.", "The remaining notes are on the crystal's structure and ground state.", "The crystal lies 25 meV per atom above another structure of this formula, a measured one (COD 1537807) in space group Pnma, whose strongest bonds, judged by their lengths, form chains."]}, "run_times": {"this_property": ["HSE06 single point (20 atoms, 16 k-points): 83 s on 16 vCPUs (Intel Xeon).", "HSE06 DFPT permittivity and Born charges with their ground state (20 atoms, 16 k-points): 46 min on 32 vCPUs (Intel Xeon).", "r²SCAN DFPT permittivity and Born charges with their ground state (20 atoms, 16 k-points): 4.7 min on 16 vCPUs (Intel Xeon).", "r²SCAN DFPT permittivity and Born charges with their ground state (20 atoms, 48 k-points, further k-points of its own for the field's response): 2.7 min on 16 vCPUs (AMD EPYC).", "HSE06 DFPT permittivity and Born charges with their ground state (20 atoms, 56 k-points, further k-points of its own for the field's response): 61 min on 32 vCPUs (Intel Xeon).", "Together these used 60 vCPU-hours."]}}